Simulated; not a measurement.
{"material": "amorphous SiO₂/largely crystalline HfO₂ with an oxide layer of 50% Dy and 50% La", "family": "dipole layers between amorphous silica and largely crystalline hafnia", "design": {"dopant": "La", "codopant": "Dy", "share": 50}, "added_cations_1e14_per_cm2": {"Dy": 3.63, "La": 3.63}, "method": "Learned potentials made this structure. NEP89 quenched the two films, and PET-MAD relaxed them, and then, with every mass set to 25 u, melted the middle of the stack at 5000 K, held it at 3200 K for 4.5 ps, cooled it to 1400 K in 9 ps and then to 100 K, and relaxed it. r²SCAN in our DFT code at 500 eV (PAW, Γ point, dipole correction) then relaxed it for up to 12 steps, towards 0.12 eV/Å. Atoms tagged 0 stayed where the potentials put them, and those tagged 2 moved as one body. The undoped stacks' and crystalline oxides' values were calculated beforehand in our DFT code, with the same PAW files. A threshold shift is the vacuum step of a blank, which is the same stack with a layer of HfO₂, less this stack's. The learned potential is poor for open 4f shells, so it melted Y in place of Dy, and only the DFT relaxation tells the two apart. There Dy is trivalent, with its 4f electrons held in the core, so their levels are left out of the gap.", "check_against_measurements": "This method missed its check: for six elements, differences between mean shifts were 0.32 V off, where 0.25 was allowed and predicting no change gives 0.44. That supports a large change's direction, and not its size. The other quantities are unchecked. Measured with Dy alone, in other stacks: about −0.25 V from a 1 nm cap, of which an unknown share reached the interface (Van Elshocht et al., Journal of Vacuum Science and Technology B 27, 209, 2009).", "limits": "There is no silicon channel, gate metal or fixed charge, and the layer was put at the interface by hand. The potentials have no explicit long-range electrostatics. PET-MAD's energies favour large dipoles more than r²SCAN's do, so it probably exaggerates differences between layers. The slab's free faces can set its gap. The melt's height is fixed by an assumed volume for each oxide, which the added thickness mostly repeats.", "note": "This is one small glass. Its step scatters from glass to glass by 0.6 to 1.2 V, depending on the layer, so only the mean of many is a prediction. A state's shares are as our DFT code divides it among the atoms, and another division would give other shares.", "caution": "Some of these results are doubtful; see the notes after them.", "zero_of_the_shifts": "The blank only adds HfO₂ to HfO₂, which should shift nothing, yet its vacuum step lies 0.26 ± 0.05 V from that of the stack with no layer, for an unknown cause. So the zero of these shifts is unsure by about that much, and those from the blank were mostly more negative than the measured ones.", "threshold_shift_of_all_cells_V": {"mean": -0.479, "standard_error": 0.073, "cells": 128, "mean_from_the_stack_with_no_layer": -0.215}, "r2SCAN": {"vacuum_step_hafnia_less_silica_eV": -0.43, "slab_gap_eV": 3.582, "highest_filled_state_shares": {"Si": 0.0, "O": 0.94, "Hf": 0.06, "La": 0.0, "Dy": 0.0}, "lowest_empty_state_shares": {"Si": 0.0, "O": 0.47, "Hf": 0.52, "La": 0.0, "Dy": 0.0}, "threshold_shift_V": -0.73, "largest_force_left_eV_per_angstrom": 0.111, "dopants": {"Dy": {"effective_coordination_number": 4.94, "oxygen_bond_angstrom": 2.237, "share_of_its_oxygens_on_Si": 0.42, "share_of_its_oxygens_on_Hf": 0.63}, "La": {"effective_coordination_number": 5.29, "oxygen_bond_angstrom": 2.449, "share_of_its_oxygens_on_Si": 0.17, "share_of_its_oxygens_on_Hf": 0.89}}, "Si_O_Si_bridges": 45, "oxygens_on_one_Si": 7, "O_O_bonds": 0}, "structure_from_the_learned_potentials": {"cell_angstrom": [10.5, 10.5, 30.0], "elements": "Si Si O O Si O Si O Si Si O O O O O O Si O O Si O O Si O O O O O Si O O O O Si O O Si Si O O Si O Si Si O O Si Si O O O O O O Si O O O O O O O Si O O Si O Si Si O O Si O O O O O O Hf O Hf O O O Hf O O O O O O O Hf O O Hf O O O Hf O Hf Hf Hf Hf O Hf O Hf Hf O Hf O O O O O Hf O O Hf Hf O O Hf Hf O O O O O O O O O Hf Hf O O O Hf O Hf Hf O La O O O O La O O O La O O La O Dy O Dy Dy Dy", "tags": "01010000111000011101111001001111111001100001110001010110001110011110111022211112211121111122122211112122122121122121211221212111121112221121111211111111111111111111", "positions_angstrom": [[4.026, 0.804, 6.358], [9.06, 3.951, 10.737], [7.85, 9.579, 5.512], [7.786, 6.628, 10.269], [6.425, 9.243, 6.27], [7.815, 1.216, 8.726], [9.622, 6.257, 6.187], [5.628, 2.714, 9.006], [4.929, 7.528, 11.229], [2.789, 2.636, 11.019], [1.336, 5.669, 12.336], [0.784, 2.546, 5.667], [5.471, 4.987, 5.719], [0.204, 5.222, 5.487], [9.85, 6.064, 7.806], [5.444, 7.634, 9.686], [7.024, 2.288, 9.604], [1.844, 9.784, 9.63], [6.724, 6.075, 7.779], [6.489, 6.406, 9.344], [10.342, 4.346, 9.881], [3.474, 3.912, 10.293], [1.482, 4.186, 13.073], [9.876, 7.841, 5.84], [8.093, 5.905, 5.678], [4.61, 8.982, 11.866], [2.8, 4.302, 5.607], [1.184, 4.244, 7.68], [7.756, 6.583, 12.028], [6.762, 1.722, 11.091], [1.49, 6.208, 9.571], [2.235, 1.772, 9.758], [7.342, 2.283, 13.673], [4.713, 4.037, 9.284], [5.685, 5.119, 9.933], [3.598, 0.368, 7.892], [8.024, 10.09, 8.636], [1.963, 6.534, 11.092], [6.104, 6.871, 12.127], [4.524, 2.376, 6.202], [1.084, 0.961, 5.97], [5.212, 10.276, 5.886], [9.383, 9.387, 6.082], [8.837, 9.445, 11.564], [8.688, 5.084, 11.84], [3.839, 2.049, 12.056], [1.238, 4.073, 6.068], [2.177, 0.593, 8.68], [4.113, 4.438, 7.859], [3.114, 8.435, 14.096], [6.049, 7.687, 5.871], [3.552, 6.653, 11.258], [2.629, 0.649, 5.49], [8.16, 9.499, 10.111], [7.843, 1.673, 12.285], [6.734, 9.429, 7.872], [9.28, 9.691, 7.687], [1.032, 0.646, 7.558], [7.934, 3.616, 9.651], [1.476, 3.121, 11.847], [1.307, 7.97, 11.525], [10.432, 10.447, 5.389], [4.257, 4.004, 6.302], [8.093, 0.061, 12.523], [9.394, 7.816, 15.37], [1.375, 9.56, 11.151], [10.352, 10.012, 11.459], [0.467, 5.274, 8.7], [3.655, 9.55, 13.054], [8.718, 7.98, 12.223], [2.337, 10.197, 12.28], [6.55, 6.152, 6.185], [5.541, 9.877, 23.799], [8.006, 8.458, 22.456], [2.991, 10.0, 23.912], [8.101, 9.653, 17.811], [8.654, 0.369, 15.347], [0.366, 1.258, 21.996], [8.12, 8.033, 19.214], [0.014, 10.028, 23.955], [9.842, 1.454, 23.602], [2.675, 4.476, 17.29], [9.607, 6.704, 19.737], [5.932, 8.44, 18.544], [9.609, 4.791, 23.469], [9.665, 9.403, 19.858], [4.555, 10.493, 19.484], [10.248, 0.841, 17.716], [5.47, 0.434, 16.538], [0.19, 4.797, 21.74], [3.102, 6.658, 23.84], [8.03, 4.606, 22.285], [5.808, 5.011, 19.839], [0.606, 3.117, 23.749], [8.475, 6.484, 23.93], [6.762, 10.062, 22.229], [7.783, 6.122, 13.708], [0.295, 4.515, 18.456], [5.502, 4.984, 21.811], [2.678, 4.774, 19.217], [5.57, 1.402, 21.993], [0.874, 8.305, 19.543], [4.246, 8.34, 23.35], [1.935, 3.113, 22.223], [2.974, 1.176, 19.74], [2.758, 8.367, 21.936], [1.647, 10.064, 22.306], [8.142, 6.965, 17.529], [4.297, 1.154, 23.603], [6.258, 0.004, 18.314], [8.605, 4.679, 15.983], [9.668, 8.133, 23.507], [0.415, 6.543, 23.811], [5.271, 8.538, 21.594], [2.836, 4.905, 21.996], [7.561, 4.439, 19.083], [5.823, 1.844, 24.611], [4.372, 8.269, 19.673], [4.483, 3.639, 19.303], [8.693, 3.063, 24.311], [6.972, 6.432, 22.413], [9.011, 0.81, 19.312], [8.081, 0.974, 22.881], [2.059, 3.029, 20.153], [4.365, 5.041, 23.504], [7.383, 6.849, 15.638], [2.527, 1.24, 17.876], [0.228, 8.208, 17.717], [1.753, 10.177, 20.249], [3.522, 3.118, 23.674], [9.407, 2.566, 20.132], [2.797, 8.552, 18.501], [5.913, 5.639, 16.376], [5.594, 6.87, 23.787], [2.776, 1.249, 22.082], [1.729, 6.568, 22.242], [3.891, 2.251, 14.093], [0.346, 8.268, 21.914], [6.054, 4.396, 24.291], [4.28, 6.23, 19.334], [9.726, 9.69, 16.442], [1.769, 6.497, 20.124], [9.466, 4.541, 19.935], [6.883, 2.911, 23.371], [2.47, 1.604, 15.232], [6.765, 3.453, 16.891], [6.313, 8.374, 15.176], [2.92, 4.111, 13.817], [0.99, 9.64, 15.437], [5.038, 3.3, 15.267], [1.051, 2.59, 16.757], [9.115, 2.622, 11.762], [1.439, 6.395, 15.509], [0.308, 3.895, 14.112], [3.097, 9.945, 16.342], [6.923, 6.761, 20.43], [4.477, 0.181, 13.909], [3.752, 5.556, 15.566], [7.288, 10.195, 20.236], [0.841, 7.866, 14.168], [7.382, 1.669, 18.359], [8.69, 4.116, 13.916], [6.697, 10.394, 14.756], [10.226, 6.212, 16.983]]}, "structure_after_r2SCAN": {"cell_angstrom": [10.5, 10.5, 30.0], "elements": "Si Si O O Si O Si O Si Si O O O O O O Si O O Si O O Si O O O O O Si O O O O Si O O Si Si O O Si O Si Si O O Si Si O O O O O O Si O O O O O O O Si O O Si O Si Si O O Si O O O O O O Hf O Hf O O O Hf O O O O O O O Hf O O Hf O O O Hf O Hf Hf Hf Hf O Hf O Hf Hf O Hf O O O O O Hf O O Hf Hf O O Hf Hf O O O O O O O O O Hf Hf O O O Hf O Hf Hf O La O O O O La O O O La O O La O Dy O Dy Dy Dy", "tags": "01010000111000011101111001001111111001100001110001010110001110011110111022211112211121111122122211112122122121122121211221212111121112221121111211111111111111111111", "positions_angstrom": [[4.026, 0.804, 6.358], [9.073, 3.949, 10.725], [7.85, 9.579, 5.512], [7.82, 6.605, 10.258], [6.425, 9.243, 6.27], [7.815, 1.216, 8.726], [9.622, 6.257, 6.187], [5.628, 2.714, 9.006], [4.981, 7.562, 11.203], [2.802, 2.642, 10.996], [1.392, 5.666, 12.295], [0.784, 2.546, 5.667], [5.471, 4.987, 5.719], [0.204, 5.222, 5.487], [9.85, 6.064, 7.806], [5.489, 7.636, 9.661], [7.033, 2.302, 9.597], [1.88, 9.788, 9.638], [6.724, 6.075, 7.779], [6.515, 6.391, 9.347], [10.36, 4.361, 9.889], [3.459, 3.939, 10.276], [1.548, 4.201, 13.058], [9.876, 7.841, 5.84], [8.093, 5.905, 5.678], [4.709, 9.042, 11.798], [2.8, 4.302, 5.607], [1.184, 4.244, 7.68], [7.798, 6.592, 12.021], [6.784, 1.752, 11.089], [1.512, 6.217, 9.54], [2.23, 1.789, 9.737], [7.385, 2.306, 13.63], [4.717, 4.039, 9.285], [5.693, 5.117, 9.935], [3.598, 0.368, 7.892], [8.024, 10.09, 8.636], [2.002, 6.542, 11.055], [6.134, 6.872, 12.112], [4.524, 2.376, 6.202], [1.084, 0.961, 5.97], [5.212, 10.276, 5.886], [9.383, 9.387, 6.082], [8.882, 9.455, 11.547], [8.689, 5.063, 11.844], [3.896, 2.052, 11.986], [1.238, 4.073, 6.068], [2.177, 0.593, 8.68], [4.113, 4.438, 7.859], [3.352, 8.362, 14.045], [6.049, 7.687, 5.871], [3.589, 6.705, 11.232], [2.629, 0.649, 5.49], [8.196, 9.494, 10.098], [7.896, 1.689, 12.252], [6.734, 9.429, 7.872], [9.28, 9.691, 7.687], [1.032, 0.646, 7.558], [7.952, 3.627, 9.626], [1.508, 3.106, 11.86], [1.329, 7.964, 11.501], [10.432, 10.447, 5.389], [4.257, 4.004, 6.302], [8.123, 0.076, 12.477], [9.644, 7.932, 15.3], [1.421, 9.558, 11.162], [10.4, 10.023, 11.457], [0.467, 5.274, 8.7], [3.783, 9.557, 13.034], [8.763, 7.985, 12.181], [2.402, 10.14, 12.308], [6.55, 6.152, 6.185], [6.14, 10.08, 23.742], [8.606, 8.66, 22.399], [3.59, 10.203, 23.855], [8.483, 9.885, 17.714], [8.865, 0.42, 15.131], [0.984, 1.497, 21.939], [8.574, 8.314, 19.149], [0.613, 10.231, 23.898], [10.442, 1.656, 23.545], [3.152, 4.816, 17.231], [10.17, 6.938, 19.47], [6.359, 8.679, 18.616], [10.209, 4.994, 23.412], [10.164, 9.65, 19.709], [4.979, 10.755, 19.468], [10.568, 1.076, 17.444], [5.758, 0.656, 16.52], [0.769, 4.996, 21.667], [3.702, 6.861, 23.783], [8.63, 4.808, 22.228], [6.45, 5.325, 19.786], [1.206, 3.32, 23.692], [9.075, 6.686, 23.873], [7.362, 10.265, 22.172], [7.86, 6.176, 13.693], [0.655, 4.661, 18.263], [6.108, 5.169, 21.741], [3.354, 5.061, 19.126], [6.17, 1.604, 21.936], [1.301, 8.459, 19.396], [4.845, 8.543, 23.293], [2.535, 3.316, 22.166], [3.357, 1.353, 19.663], [3.358, 8.57, 21.879], [2.246, 10.266, 22.249], [8.408, 7.212, 17.495], [4.897, 1.356, 23.546], [6.636, 0.211, 18.251], [8.673, 4.874, 15.956], [10.267, 8.335, 23.45], [1.015, 6.746, 23.754], [5.857, 8.743, 21.544], [3.435, 5.108, 21.938], [8.158, 4.664, 19.062], [6.423, 2.047, 24.554], [4.759, 8.545, 19.694], [5.214, 4.008, 18.945], [9.292, 3.266, 24.254], [7.571, 6.635, 22.356], [9.429, 1.022, 19.125], [8.681, 1.176, 22.824], [2.76, 3.304, 20.075], [4.964, 5.244, 23.447], [7.61, 6.955, 15.636], [2.828, 1.445, 17.837], [0.671, 8.463, 17.543], [2.256, 10.301, 20.205], [4.121, 3.32, 23.616], [10.004, 2.714, 19.972], [3.248, 8.746, 18.388], [6.057, 5.862, 16.351], [6.194, 7.072, 23.73], [3.375, 1.452, 22.024], [2.328, 6.77, 22.185], [4.101, 2.365, 13.995], [0.911, 8.448, 21.838], [6.653, 4.599, 24.234], [4.842, 6.522, 19.453], [10.011, 9.872, 16.242], [2.314, 6.7, 20.047], [10.014, 4.692, 19.863], [7.482, 3.113, 23.314], [2.729, 1.782, 15.204], [6.724, 3.632, 16.917], [6.538, 8.481, 15.128], [3.016, 4.159, 13.744], [1.245, 9.765, 15.206], [5.254, 3.508, 15.077], [1.366, 2.922, 16.687], [9.169, 2.601, 11.704], [1.624, 6.43, 15.417], [0.387, 3.941, 14.124], [3.253, 10.136, 16.301], [7.571, 6.987, 20.403], [4.574, 0.216, 13.886], [3.977, 5.835, 15.296], [7.796, 10.391, 20.152], [1.028, 7.917, 14.082], [7.736, 1.884, 18.301], [8.738, 4.149, 13.959], [6.856, 10.503, 14.707], [10.464, 6.435, 16.992]]}, "notes_on_the_results": {"known_limit": "Where our DFT code holds a lanthanide's 4f shell in the core, it uses pslibrary's PAW files with an added f projector. That projector was set by agreement with VASP, so a repeat in VASP isn't wholly independent. "}, "run_times": ["melt and quench of 2 cells with the learned potential PET-MAD, 64 runs (164 atoms): 2,774 to 5,912 s each on 4 vCPUs (AMD EPYC, Intel Xeon).", "r²SCAN relaxation in our DFT code, 128 runs (164 atoms): 111 to 2,070 s each on 16 vCPUs (AMD EPYC, Intel Xeon).", "HSE06 single point in our DFT code, 4 runs (164 atoms): 469 to 1,177 s each on 16 vCPUs (AMD EPYC, Intel Xeon)."]}